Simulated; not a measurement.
{"formula": "BaPd12Ge6", "space_group": "R-3m", "property": "plasma frequency and Fermi velocity", "method": {"name": "r²SCAN", "program": "The DFT code and BoltzTraP2 26.3.1", "known_error": "In our tests on 28 metals, its plasma frequencies missed the measured ones by 13% in the median and were mostly too high, most of all in the magnets Fe and FeSn, at 1.7 and 2.6 times the measured."}, "notes": ["BoltzTraP2 interpolated the bands from 1335 irreducible k-points. The sums over the Fermi surface are at 300 K, without spin–orbit coupling. The plasma frequency is Drude's, unscreened. All electrons are taken to have one mean free path λ, which isn't calculated. Correlations that make electrons heavier are left out."], "values": {"plasma_frequency_eV": 3.15, "rms_fermi_velocity_1e5_m_per_s": 3.77, "resistivity_times_mean_free_path_1e-16_ohm_m2": 20.5, "lowest_plasma_frequency_eV": 2.91, "highest_plasma_frequency_eV": 3.57, "resistivity_times_mean_free_path_along_best_axis_1e-16_ohm_m2": 16.4, "resistivity_times_mean_free_path_along_worst_axis_1e-16_ohm_m2": 23.4}, "structure": {"cell": {"a": 11.465, "c": 8.711}, "sites": [["Ba", "3a", 0, 0, 0], ["Pd", "18g", 0.3733, 0, 0.5], ["Pd", "18h", 0.0907, 0.9093, 0.3528], ["Ge", "18h", 0.1448, 0.8552, 0.6102]], "relaxed_in": "r²SCAN", "starting_structure": "a calculated one from the Alexandria database"}, "ground_state": {"method": "r²SCAN", "program": "dft", "energy_above_hull_meV_per_atom": 46, "magnetic_order": "none"}, "notes_on_the_results": {"notes": ["The plasma frequency is 2.91 eV in the ab plane and 3.57 along c, with a root mean square of 3.15. On their own k-mesh, these sums have 0.46 states per eV and atom at the Fermi level.", "The resistivity times λ is 23.4 × 10⁻¹⁶ Ω m² in the ab plane and 16.4 along c, with a harmonic mean of 20.5."]}, "run_times": {"this_property": ["r²SCAN single point with band energies, 11 runs (19 atoms, 175 k-points): from 16 s (bands at 34 k-points) to 1.9 min (bands at 580 k-points) on 16 vCPUs (Intel Xeon), summing to 13 min.", "BoltzTraP2, band interpolation and Boltzmann transport, 5 runs (19 atoms): from 2 s (7 bands, 34 irreducible k-points) to 11 s (8 bands, 1,335 irreducible k-points) on 4 vCPUs (Intel Xeon), summing to 24 s.", "Together these used 3.4 vCPU-hours."]}}